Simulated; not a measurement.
{"formula": "BaWO4", "space_group": "I4_1/a", "property": "the electronic and static permittivities, Born charges and optical vibrations at Γ", "method": {"name": "the dielectric response, starting from the crystal as relaxed in r²SCAN0", "program": "our DFT code", "run_in": "r²SCAN0", "as_run": ["Our DFT code calculated the response to a field and the vibrations at Γ by perturbation theory in r²SCAN0, for the relaxed crystal. The force constants come from a coarser k-mesh than usual, and are corrected by the change that r²SCAN shows between the two."], "by_quantity": ["birefringence: r²SCAN0, of the electrons alone, at long wavelengths; in size", "refractive index: r²SCAN0, of the electrons alone, at long wavelengths"], "in_general": "Perturbation theory gives the electronic permittivity and, except in most magnets, the Born charges. Where it can't take the ground state's functional, another stands in. Harmonic vibrations give the ions' part. Against measurements, r²SCAN's electronic permittivity was typically 5% off (HSE06's 2%), at worst 31% high or 66% low, and the top frequency 3%. Across 120 crystals, r²SCAN's static permittivity was typically 4% off below 20, and 21% above. Our DFT code gives the electrons' response and force constants. A repeat uses VASP. Our own scripts take slopes where runs give only forces or Berry phases, impose symmetry and sum rules, find the modes, and apply Gonze and Lee's formulas."}, "notes": ["Our DFT code calculated the response to a field and the vibrations at Γ by perturbation theory in r²SCAN0, for the relaxed crystal. The force constants come from a coarser k-mesh than usual, and are corrected by the change that r²SCAN shows between the two."], "values": {"electronic_permittivity": 3.07, "static_permittivity": 8.3, "refractive_index": 1.752, "birefringence": 0.002, "lowest_optical_vibration_at_Γ_in_cm⁻¹": 64, "highest_vibration_at_Γ_without_the_longitudinal_shift_in_cm⁻¹": 978, "highest_vibration_at_Γ_with_the_longitudinal_shift_in_cm⁻¹": 978}, "structure": {"origin_choice": 2, "cell": {"a": 5.628, "c": 12.608}, "sites": [["Ba", "4a", 0, 0.25, 0.125], ["W", "4b", 0, 0.25, 0.625], ["O", "16f", 0.1247, 0.021, 0.7034]], "relaxed_in": "r²SCAN0", "starting_structure": "a calculated one from the Materials Project"}, "notes_on_the_results": {"notes": ["Electronic permittivity ε∞, with the ions held: 3.07 in the plane of a and b and 3.07 along c, with a mean of 3.07. Well below the gap and above the vibrations, the mean gives a refractive index of 1.752, and the birefringence is 0.002, with the lower index for a field along c.", "Born charges in e, as means over directions: Ba +2.95, W +4.27, O −1.80 (principal values −3.31, −1.17 and −0.93).", "Static permittivity, with the ions free and the cell held: 8.80 in the plane of a and b and 7.27 along c, with a mean of 8.29. Of the 5.22 that the ions add to the mean, 2.53 comes from the vibration at 107 cm⁻¹ (kinetic energy 47% O, 41% Ba and 12% W), 0.83 from that at 118 cm⁻¹ (64% Ba and 31% W) and 0.49 from that at 836 cm⁻¹ (87% O and 13% W). The polar vibrations' mean frequency, weighted by what each adds and taken over inverse squares, is 129 cm⁻¹.", "Optical vibrations at Γ, without the longitudinal shift, run from 64 to 978 cm⁻¹, and number 33. The lowest one's kinetic energy is 73% W, 15% O and 12% Ba, and the highest one's 100% O. With the field that a long polar wave brings, the polar vibrations reach 935 cm⁻¹ at most, so the highest frequency is still the 978 of one that isn't polar."]}, "run_times": {"this_calculation": ["Our DFT code, r²SCAN0 DFPT Γ-point phonons with their ground state (12 atoms, 3×3×3 k-mesh): 5.1 min on 16 vCPUs (AMD EPYC).", "Our DFT code, r²SCAN DFPT Γ-point phonons with their ground state, 2 runs (12 atoms): 35 s (3×3×3 k-mesh) and 1.7 min (4×4×4 k-mesh) on 16 vCPUs.", "Our DFT code, r²SCAN0 single point (12 atoms, 16 k-points): 13 s on 16 vCPUs (AMD EPYC).", "Our DFT code, r²SCAN0 DFPT permittivity and Born charges with their ground state (12 atoms, 16 k-points): 1.7 min on 16 vCPUs (AMD EPYC).", "Together these used 2.5 vCPU-hours."]}}